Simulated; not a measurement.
{"step": "MoO(OH)* → MoO* + OH*", "face": "tetragonal MoSi₂(110)", "about": "Part of a network of reactions for the thermal atomic layer deposition of MoSi2 on itself. The slab was cut from the crystal at rev-vdW-DF2's lattice (a = 3.215, c = 7.867 Å), and is 6.8 Å thick, with its lowest 50% of atoms held and Mo and Si outermost. In rev-vdW-DF2 its surface energy is 8% above that of the lowest face that was tried, (112), at chemical potentials midway between those of the film's equilibria with its two neighbouring solids. In rev-vdW-DF2's tests of this slab with Cl, CO and an adatom, a finer k-mesh than the energies' moved an energy of adsorption by up to 0.005 eV (0.2%), a wider cell (where the site was the same) by 0.007 eV (0.3%), and more held layers by 0.04 eV (2.1%), where the percentages are of those energies' mean size. The film is taken to be this form of the crystal, though it may grow in another, or be amorphous.", "method": "Plane-wave PAW DFT in our DFT code. rev-vdW-DF2 made the structures and vibrations, from starts that learned potentials proposed, and r²SCAN+rVV10, optB88-vdW and RPBE are single points on those structures. optB88-vdW is close kin to rev-vdW-DF2, so their agreement shows little, and RPBE has no dispersion, so it binds large fragments too weakly. A star marks what is adsorbed. Each fragment is alone in its cell on a clean face, where a film that grows is crowded and rough. Energies are electronic, with no zero-point energy unless they say so. The slab is Mo28Si56, with its lowest 42 atoms held, in a cell of 1.25 nm² by 22.5 Å, with a dipole correction. Its k-mesh is 2×2 shifted for structures and 3×3 for energies, which are extrapolated from a Gaussian smearing of 0.2 eV. Each energy had a search for lower electronic states. rev-vdW-DF2's also tested for a magnet, and the other methods have spin only where it found one. Wavenumbers are with the slab held still, so by the reduced mass the stretch of a bond to one of its atoms is too low, by up to about half where that atom is much the lighter. Reactants and products are each at their lowest found, and apart, from runs that aren't among those timed here. Atoms count as bonded within 1.22 times the sum of their covalent radii plus 0.1 Å, and hollows of different stacking aren't told apart.", "search": "The learned potential PET-MAD began 18 scans and 40 guesses with the bonds half made, and refined the lowest, which it also tried at 24 other places. Another learned potential climbed from 32 copies of the lowest tops. DFT tried 4 of the lowest paths, and a lower one may exist. Moves between sites and conformers are taken to be faster than the step. One calculator jumped between all these structures, which is the likely cause of any warning on its trajectory's energy.", "known_errors": ["Against 15 barriers of small molecules on Ru, Rh, Ir and NiAl, derived from measurements (three are those of functionals that match molecular beams, one of them RPBE), the mean absolute error was 0.41 eV (46% of the mean size) in rev-vdW-DF2, 0.50 (55%) in r²SCAN+rVV10, 0.35 (39%) in optB88-vdW and 0.16 (18%) in RPBE. On average rev-vdW-DF2 put the 7 from the gas 0.56 eV (77%) too low, the 5 splittings on the surface 0.29 eV (31%) too low and the 3 recombinations 0.28 eV (22%) too high. In rev-vdW-DF2, 29 differences between them of over 0.2 eV (0.87 on average) were 58% off, and 86% had the right sign. So rev-vdW-DF2 missed our pass mark (0.2 eV and 25%, with differences under 50% off and 85% right in sign). RPBE met it. Trends between faces are barely tested. No measured case had a halogen, a precursor or a large ligand, or was on Mo or a silicide.", "In all 26 whole reactions that were checked against tabulated enthalpies (of metal halides, carbonyls and RuO₄), all four methods put the way from the gaseous precursor to the film too far uphill, by a mean 1.6 to 1.9 eV a molecule (47% to 57% of the mean size). Their spread doesn't show this error, and how it's shared among the steps is unknown.", "A random 162 steps were searched again on PET-MAD alone, about three times as hard and from another seed. In rev-vdW-DF2 its top was over 0.1 eV lower (about 14% of a typical barrier) in 24, and that much higher in 11. Only 10 of the lower ones were converged saddles that lead to the products, and those were at most 0.5 eV lower.", "As a test of the program alone, VASP made r²SCAN+rVV10 single points on the same structures for 1099 steps of smaller fragments without spin. Its barriers differed from our DFT code's by a mean 0.004 eV (0.6% of their mean size), and by at most 0.03."], "outcome": "The top is a saddle that was converged on DFT's forces, with a negative curvature along its mode. DFT relaxations from its two sides gave the structures before and after it. Those could stop at 0.05 eV/Å, so either may be a shelf and no true minimum.", "top_above_the_reactants_eV": {"r²SCAN+rVV10": 1.9, "optB88-vdW": 1.71, "RPBE": 1.73}, "reaction_energy_eV": {"rev-vdW-DF2": 1.18, "r²SCAN+rVV10": 1.23, "optB88-vdW": 1.2, "RPBE": 1.2, "range": "0.05 eV, 4% of their mean size (0.05 eV without RPBE)", "signs": "agree"}, "rates": {"about": "By transition-state theory, at kT/h over the highest in free energy of the top and the two sides, with no tunnelling, diffusion or count of equivalent paths. Where two fragments meet, a constant is per site, and is to be multiplied by both coverages. The adsorbate's atoms vibrate harmonically on a rigid slab, with imaginary modes and those under 50 cm⁻¹ raised to that, which understates the entropy of what is loosely bound.", "°C": [200, 300, 400], "forward": {"rev-vdW-DF2_zero_point_change_to_the_top_eV": -0.03, "rev-vdW-DF2_prefactor_over_the_top_at_300_°C_per_s": "4.8e+12", "log10_rate_constant_per_s": {"rev-vdW-DF2": [-5.6, -2.4, -0.1], "r²SCAN+rVV10": [-7.3, -3.8, -1.3], "optB88-vdW": [-5.2, -2.1, 0.1], "RPBE": [-5.5, -2.3, -0.1], "range": [2.1, 1.7, 1.4], "range_without_RPBE": [2.1, 1.7, 1.4]}}, "backward": {"rev-vdW-DF2_zero_point_change_to_the_top_eV": -0.05, "rev-vdW-DF2_prefactor_over_the_top_at_300_°C_per_s": "1.6e+13", "log10_rate_constant_per_s": {"rev-vdW-DF2": [7.7, 8.8, 9.5], "r²SCAN+rVV10": [6.5, 7.7, 8.6], "optB88-vdW": [8.2, 9.1, 9.8], "RPBE": [8.0, 8.9, 9.6], "range": [1.7, 1.4, 1.2], "range_without_RPBE": [1.7, 1.4, 1.2]}}}, "in_rev-vdW-DF2": {"apart": {"MoO(OH)*": "Mo to 2 Mo and 2 Si; O to 1 Mo (×2)", "MoO*": "Mo to 2 Mo and 2 Si; O to 1 Mo", "OH*": "O to 1 Mo and 1 Si"}, "along_the_path": {"before": {"eV_against_the_top_on_the_structures_mesh": -1.78, "parting_Mo1–O2_Å": 2.02, "bonded": "Mo to 2 Mo and 2 Si; O to 1 Mo (×2)"}, "top": {"eV_against_the_top_on_the_structures_mesh": 0.0, "parting_Mo1–O2_Å": 2.79, "bonded": "Mo to 2 Mo and 2 Si; O to 1 Mo (×2)"}, "after": {"eV_against_the_top_on_the_structures_mesh": -0.19, "parting_Mo1–O2_Å": 4.07, "bonded": "Mo to 2 Mo and 2 Si; O to 1 Mo (×2)"}}, "at_the_top": {"bonds_to_the_slab_Å": {"Mo1–Si(s)": [2.31, 2.38], "Mo1–Mo(s)": [2.85, 2.9], "O2–Mo(s)": [2.1], "O4–Mo(s)": [2.04]}, "own_bonds_Å": {"O2–H3": 0.97, "Mo1–O4": 1.82}, "bader_charge_e": -0.93, "bader_charges_e": {"Mo1": 0.61, "O2": -1.14, "H3": 0.53, "O4": -0.93}, "work_function_eV": {"clean": 4.45, "with_it": 4.36}, "d_band_centre_of_the_bonded_atoms_when_clean_eV": -0.11, "largest_move_of_a_slab_atom_Å": 0.39, "wavenumbers_cm-1": "73i 113 117 136 187 223 237 386 414 675 739 3629", "structure_Å": "Mo1 0.00 0.00 1.76; O2 -0.88 2.64 1.95; H3 -1.52 2.93 2.63; O4 -1.61 -0.80 2.03; Si(s) -0.28 1.09 -0.26; Si(s) 0.75 -1.72 0.30; Mo(s) -2.03 -1.02 0.04; Mo(s) 2.20 0.46 -0.08; Mo(s) -1.19 3.45 0.03"}}, "run_times": ["a search for a fragment's poses with the learned potential PET-MAD (88 atoms): 747 s on 16 vCPUs (Intel Xeon).", "a search for a step's saddles with the learned potential PET-MAD (88 atoms): 1,011 s on 16 vCPUs (Intel Xeon).", "rev-vdW-DF2 search for a saddle and its ends in our DFT code, with the learned potential PET-MAD choosing the steps, 2 runs (88 atoms): 158 to 2,542 s each on 16 vCPUs (AMD EPYC).", "rev-vdW-DF2 relaxation of a slab in our DFT code (84 atoms): 23 s on 16 vCPUs (AMD EPYC).", "rev-vdW-DF2 single point on a slab in our DFT code, with a search for lower electronic states, 3 runs (84 to 88 atoms): 35 to 324 s each on 16 vCPUs (AMD EPYC, Intel Xeon).", "r²SCAN+rVV10 single point on a slab in our DFT code, with a search for lower electronic states, 2 runs (84 to 88 atoms): 246 to 251 s each on 16 vCPUs (Intel Xeon).", "optB88-vdW single point on a slab in our DFT code, with a search for lower electronic states, 2 runs (84 to 88 atoms): 63 to 64 s each on 16 vCPUs (Intel Xeon).", "RPBE single point on a slab in our DFT code, with a search for lower electronic states, 2 runs (84 to 88 atoms): 23 to 101 s each on 16 vCPUs (AMD EPYC, Intel Xeon).", "searches for saddles and their ends with a learned potential, and not DFT (88 atoms): 24 s on one shared H100.", "rev-vdW-DF2 force constants of an adsorbate by finite differences in our DFT code (88 atoms): 289 s on 16 vCPUs (AMD EPYC)."]}